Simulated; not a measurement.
{"formula": "TiIrGa", "space_group": "P-62m", "property": "orbital make-up of the electronic states", "method": {"name": "r²SCAN, with Löwdin's projections of the states", "program": "our DFT code", "known_error": "In our tests on 61 crystals, our DFT code and VASP agreed within 0.05 eV on a centre and 1 point on a share nine times in ten, but another choice of orbitals often changes a share by 10 to 60% of itself, and typically moves a centre by 0.1 eV, or by 0.3 for an early metal's d and 0.7 for a metal's p."}, "notes": ["Our DFT code projects the states on free atoms' orbitals, made orthogonal by Löwdin's method, and our own script averages over energy, so counts and shares are approximate.", "A shell's centre is the mean energy of the middle 80% of its filled states, over all its element's atoms, and its marks are the means around their 10% and 90% points. Its count includes its share of the bonds, so a formally empty shell has one too.", "Energies are from the Fermi level, and states are counted down to −12 eV, or −17 for Ti 3d, Ga 4s and Ga 4p. A shell may have gaps between its marks, so its centre is a mean and needn't be a level. Weight in a distant band can pull a mark far out, and the centre too.", "Densities of states are of both spins, and are converged to about 5%, except beside narrow peaks and in dips. Those at the Fermi level are averaged over about 0.1 eV, so beside a steep edge they take in its tail.", "The rest of the states lies in shells that aren't named, such as most elements' outer s, or in no orbital, as between the atoms. Most metals' empty p shells aren't projected on, so their neighbours' counts and shares take in part of that weight.", "These states are calculated without spin–orbit coupling, which would split Ir 5d."], "structure": {"cell": {"a": 7.228, "c": 2.981}, "sites": [["Ti", "3f", 0.38, 0, 0], ["Ir", "1a", 0, 0, 0], ["Ir", "2d", "1/3", "2/3", 0.5], ["Ga", "3g", 0.7114, 0, 0.5]], "relaxed_in": "r²SCAN", "starting_structure": "a calculated one from the Alexandria database"}, "values": {"filled_shells": {"Ti 3d": {"electrons_per_atom": 2.8, "centre_eV": -2.34, "lower_mark_eV": -5.4, "upper_mark_eV": -0.5}, "Ir 5d": {"electrons_per_atom": 7.9, "centre_eV": -3.43, "lower_mark_eV": -5.3, "upper_mark_eV": -1.8}, "Ga 4s": {"electrons_per_atom": 1.1, "centre_eV": -7.45, "lower_mark_eV": -9.6, "upper_mark_eV": -2.7}, "Ga 4p": {"electrons_per_atom": 2.5, "centre_eV": -3.67, "lower_mark_eV": -7.3, "upper_mark_eV": -0.7}}, "states_at_the_fermi_level_per_eV_per_atom": 0.14, "mean_states_per_eV_per_atom_in_ranges_from_the_fermi_level": {"−1.5 to 0 eV": 0.55, "−0.3 to 0 eV": 0.17, "0 to 0.3 eV": 0.35, "0 to 1.5 eV": 0.78}, "shares_at_the_fermi_level_percent": {"Ti 3d": 56, "Ga 4p": 21, "Ir 5d": 16, "Ga 4s": 2, "the rest": 5}, "states_at_the_fermi_level_per_eV_per_atom_of_its_element": {"Ti 3d": 0.24, "Ir 5d": 0.066, "Ga 4s": 0.007, "Ga 4p": 0.089}}, "ground_state": {"method": "r²SCAN", "program": "our DFT code", "energy_above_hull_meV_per_atom": 0, "magnetic_order": "none"}, "notes_on_the_results": {"notes": ["Within 1.5 eV of the Fermi level the density of states, per eV and atom and averaged over about 0.1 eV, is highest (1.94) at +1.45 eV. Within 1.5 eV of the Fermi level it is lowest (0.14) at −0.05 eV."]}, "run_times": {"this_property": ["Our DFT code, r²SCAN single point with density of states (9 atoms, 432 k-points, 2,662-point k-mesh for the density of states): 15 s on 16 vCPUs (AMD EPYC)."]}}